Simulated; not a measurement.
{"formula": "YbSe", "space_group": "Fm-3m", "property": "the elastic constants, and the bulk, shear and Young's moduli, in HSE06+D3", "method": {"name": "small strains in HSE06, starting from the crystal as relaxed in HSE06+D3", "program": "dft", "run_in": "HSE06+D3", "as_run": ["The DFT code strained the relaxed crystal in HSE06+D3. Its stresses aren't corrected for its coarse k-mesh, since r²SCAN may not hold this insulator's state."], "in_general": "The crystal is relaxed in HSE06, with D3 dispersion if its ground state is in HSE06+D3 or has layers, chains or molecules, and strained slightly along each independent direction, in its magnetic order. Each cell's atoms are relaxed on a coarse k-mesh, and r²SCAN's change of stress on a fine one corrects for that, except in magnetic, correlated or nearly gapless insulators. The moduli are Hill's means at 0 K. The DFT code relaxes the crystal and each strained cell's atoms, and gives the stresses. Our own scripts combine them and fit the constants."}, "notes": ["The DFT code strained the relaxed crystal in HSE06+D3. Its stresses aren't corrected for its coarse k-mesh, since r²SCAN may not hold this insulator's state."], "values": {"bulk_modulus_in_HSE06+D3_in_GPa": 56, "shear_modulus_in_HSE06+D3_in_GPa": 42, "Young's_modulus_in_HSE06+D3_in_GPa": 101}, "structure": {"cell": {"a": 5.832}, "sites": [["Yb", "4a", 0, 0, 0], ["Se", "4b", 0.5, 0.5, 0.5]], "relaxed_in": "HSE06+D3", "starting_structure": "a measured one from the Crystallography Open Database"}, "notes_on_the_results": {"notes": ["Elastic constants in GPa (atoms relaxed under strains of about 1%): C₁₁ = 150, C₁₂ = 9.0, C₄₄ = 29.4.", "A polycrystal, by Hill's mean: bulk modulus 56.0 GPa, shear modulus 42.1 GPa, Young's modulus 101 GPa, Poisson's ratio 0.20."]}, "run_times": {"this_calculation": ["HSE06+D3 relaxation in a fixed cell for the elastic constants, 3 runs (2 atoms, 1,024 k-points, 1 step): 26 to 99 s each on 16 vCPUs, summing to 2.9 min."]}}